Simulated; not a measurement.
{"formula": "Sc2InGa", "space_group": "P4/mmm", "property": "Bader charges", "method": {"name": "r²SCAN, with Bader's analysis of the density", "program": "our DFT code", "known_error": "In our tests on over 100 crystals, our DFT code's and VASP's mean charges of an element differed by 0.01 e in the median, and by about 0.3 e at most, in perchlorates, where our DFT code's match a calculation with all the electrons."}, "notes": ["A Bader charge is not an oxidation state: in a salt it's usually smaller, and in an alloy it also counts how the atoms share the space.", "Our own script averages the atoms' charges, and gives any maximum of the density on a bond between two like atoms of a non-metal or metalloid to those atoms.", "Electrons between the atoms, as in an electride, count as an atom's unless the density has a maximum there.", "The remaining notes are on the crystal's structure and ground state.", "r²SCAN can give a metal moments that are too large, or that the real one lacks, and can choose the wrong order."], "values": {"mean_charges_e": {"Sc": 1.3, "In": -1.15, "Ga": -1.45}, "mean_basin_volumes_Å3": {"Sc": 13.1, "In": 29.6, "Ga": 25.9}}, "structure": {"cell": {"a": 3.126, "c": 8.359}, "sites": [["Sc", "2g", 0, 0, 0.2702], ["In", "1c", 0.5, 0.5, 0], ["Ga", "1d", 0.5, 0.5, 0.5]], "relaxed_in": "r²SCAN", "starting_structure": "a calculated one from the Alexandria database"}, "ground_state": {"method": "r²SCAN", "program": "our DFT code", "energy_above_hull_meV_per_atom": 28, "magnetic_order": "antiferromagnetic"}, "run_times": {"this_property": ["Our DFT code, r²SCAN single point with Bader charges (4 atoms, 2,560 k-points, spin-polarised): 94 s on 4 vCPUs (AMD EPYC)."]}}